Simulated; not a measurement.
{"formula": "Fe5Ir3", "space_group": "Cmmm", "property": "optical response and colour of a metal", "method": {"name": "r²SCAN", "program": "dft", "known_error": "In our tests on 21 metals, its reflectance near 633 nm missed the measured one by 4 percentage points in the median, but by 19 to 28 in copper, TiN and AuAl₂, and in an earlier test by 38 in VN."}, "notes": ["The spectrum is that of independent particles, without local fields or spin–orbit coupling. The free electrons' damping isn't calculated, but taken as 0.1 eV. The transitions between bands are smeared by 0.1 eV, and their lifetimes, which would smooth peaks and dips, are left out.", "A reflectance is a flat surface's at normal incidence, and the colour is that of its mirror reflection in daylight. They and ε are means over polarisations. The film is free-standing and has that mean ε, and the sunlight is AM1.5G. The sphere is far smaller than the wavelength, and a value for a range is a mean over photon energy. The dip is the lowest clear local minimum from 390 to 750 nm, and its place is only rough.", "These are the figures of the magnetic order that is given, and can change much with that order. The plasma energy and colour can be far off if the moments are false.", "The lowest plasmon is taken as the first energy at which ε₁ rises through zero with an ε₂ under 2, or under 5 if that zero is sharp. The strongest peak of energy loss can lie far higher. Over 8 eV ε₁ often grazes zero, so the plasmon can be many eV wide, and another zero could have counted. Its energy hasn't been tested against measurement.", "The remaining notes are on the crystal's structure and ground state.", "r²SCAN puts the magnetic metals Cr, Fe and Co too low in energy beside many of their compounds, so one that has been made can seem unstable, most of all where that element is among its competing phases.", "The magnetic orders were compared without spin–orbit coupling, which is strong on Ir, and can change which is lowest.", "r²SCAN can give a metal moments that are too large, or that the real one lacks, and can choose the wrong order."], "caution": "The crystal's structure or ground state is in some doubt; see the notes after the results.", "structure": {"cell": {"a": 5.947, "b": 8.428, "c": 4.215}, "sites": [["Fe", "2a", 0, 0, 0], ["Fe", "4e", 0.25, 0.25, 0], ["Fe", "4h", 0.2424, 0, 0.5], ["Ir", "2b", 0.5, 0, 0], ["Ir", "4j", 0, 0.251, 0.5]], "relaxed_in": "r²SCAN", "starting_structure": "a calculated one from the Alexandria database"}, "values": {"unscreened_plasma_energy_of_free_electrons_eV": 4.66, "least_unscreened_plasma_energy_over_polarisations_eV": 4.56, "polarisation_of_plasmon_and_onset": "none, as they are those of the mean ε", "lowest_plasmon_eV": 21.28, "interband_onset_eV": null, "reflectance_percent": {"450 nm": 52, "550 nm": 51, "633 nm": 53, "650 nm": 53}, "permittivity_at_633_nm": {"ε1": 2.8, "ε2": 21}, "dip_in_reflectance": {"wavelength_nm": 490, "reflectance_percent": 51}, "interband_ε2": {"0.5 eV": 82, "0.75 eV": 57, "1 eV": 38, "1.25 eV": 30, "1.5 eV": 23, "2 eV": 21, "3 eV": 21, "5 eV": 8.9}, "colour_CIELAB": {"L*": 77, "a*": 1, "b*": 0, "C*": 1}, "sunlight_absorbed_by_an_opaque_piece_percent": 40, "daylight_through_a_10_nm_film_percent": 22, "width_of_hyperbolic_range_eV": 0.0, "absorption_of_a_small_sphere_in_water_um2_per_um3": {"400 to 700 nm": 12, "700 to 1350 nm": 5.3}, "mean_interband_ε2_from_800_to_2500_nm": 44}, "ground_state": {"method": "r²SCAN", "program": "dft", "energy_above_hull_meV_per_atom": 11, "magnetic_order": "ferromagnetic"}, "notes_on_the_results": {"notes": ["The free electrons' plasma energy is 4.66 eV (4.6 along a, 4.7 along b and 4.8 along c). The mean ε₁ first rises through zero at 1.69 eV, but with an ε₂ of 21 that is too damped to count as a plasmon. The lowest zero that is sharp, or has little loss, is the plasmon at 21.28 eV.", "The mean ε₂ of the transitions between bands is already over 1 at 0.3 eV, the lowest energy that is looked at, so no onset is given. A clear window, in which it stays under 1 just above the plasmon, is looked for only where the plasmon lies under 5 eV.", "The absorption of a small sphere of it in water has no strong, clear peak between 0.5 and 5 eV, but rises to 59 μm² per μm³ by 5 eV. The sphere's plasmon needs ε₁ near −3.5 and a small ε₂.", "From 1.58 eV to 1.77 eV, ε₁ is negative for one polarisation and positive for another, and that is the widest of several such stretches. But to count as hyperbolic it has to be larger in size than ε₂ in both, and no such range is 0.05 eV wide. Within that stretch it comes nearest at 1.71 eV, where ε is 1.1 + 23i along a, 1.0 + 19i along b and −1.1 + 21i along c.", "The remaining notes are on the crystal's structure and ground state.", "The crystal's relaxation moved far from the starting structure."]}, "run_times": {"this_property": ["r²SCAN single point with independent-particle optics (8 atoms, 900 k-points, 74 empty bands, spin-polarised): 70 min on 16 vCPUs (AMD EPYC)."]}}